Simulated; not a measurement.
{"formula": "LiSrPO4", "space_group": "P6_1", "property": "elastic stiffness", "method": {"name": "r²SCAN, from the stresses under strains of about 1% with the atoms relaxed, at 0 K", "program": "dft", "known_error": "In our tests of r²SCAN on semiconductors and insulators without moments, the bulk modulus was typically 6% from the measured one (167 crystals), and the shear modulus 4%, mostly too high (57)."}, "notes": ["The constants are the independent ones, in Voigt's notation, with x along a and y in the plane of a and b.", "The first three moduli are a polycrystal's, as Hill's means of Reuss's and Voigt's bounds, and they give the sound speeds and the Debye temperature. The hydrostatic bulk modulus is a single crystal's, in the limit of zero pressure. The minimum conductivity is Cahill's estimate of what vibrations alone would carry in the same solid fully disordered, at high temperature, and isn't the crystal's.", "An elastically stable crystal can still have unstable vibrations.", "The remaining notes are on the crystal's structure and ground state.", "The gap in r²SCAN is typically 20 to 30% too narrow, by our tests."], "values": {"bulk_modulus_GPa": 74.7, "shear_modulus_GPa": 42.7, "young_modulus_GPa": 108, "poisson_ratio": 0.26, "elastically_stable": true, "elastic_constants_GPa": {"C11": 122, "C12": 50.9, "C13": 47.7, "C33": 137, "C44": 51.8}, "density_g_per_cm3": 3.55, "hydrostatic_bulk_modulus_GPa": 74.6, "bulk_modulus_bounds_GPa": [74.6, 74.7], "shear_modulus_bounds_GPa": [42.1, 43.4], "universal_anisotropy_index": 0.15, "bulk_over_shear_modulus": 1.75, "young_moduli_along_x_y_z_GPa": [93.8, 93.8, 110], "linear_compressibilities_along_x_y_z_per_TPa": [4.68, 4.68, 4.05], "longitudinal_sound_speed_km_per_s": 6.09, "transverse_sound_speed_km_per_s": 3.47, "mean_sound_speed_km_per_s": 3.86, "debye_temperature_K": 493, "minimum_lattice_thermal_conductivity_W_per_m_K": 1.3}, "structure": {"cell": {"a": 4.99, "c": 24.661}, "sites": [["Li", "6a", 0.2802, 0.6108, 0], ["Sr", "6a", 0.0013, 0.0116, 0.3905], ["P", "6a", 0.2918, 0.6801, 0.8005], ["O", "6a", 0.0269, 0.3389, 0.3055], ["O", "6a", 0.0949, 0.6003, 0.1776], ["O", "6a", 0.1032, 0.7499, 0.4742], ["O", "6a", 0.1911, 0.6155, 0.0771]], "relaxed_in": "r²SCAN", "starting_structure": "a calculated one from the Materials Cloud three-dimensional crystals database, as copied in the data set Massive Atomic Diversity"}, "ground_state": {"method": "r²SCAN", "program": "dft", "energy_above_hull_meV_per_atom": 13, "magnetic_order": "none"}, "run_times": {"this_property": ["r²SCAN relaxation in a fixed cell for the elastic constants, 5 runs (42 atoms, 72 k-points): from 28 s (3 steps) to 2.7 min (7 steps) on 16 vCPUs (AMD EPYC), summing to 7.2 min."]}}